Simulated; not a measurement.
{"formula": "Hf2NbCo", "space_group": "P4/mmm", "property": "Bader charges", "method": {"name": "r²SCAN, with Bader's analysis of the density", "program": "our DFT code", "known_error": "In our tests on over 100 crystals, our DFT code's and VASP's mean charges of an element differed by 0.01 e in the median, and by about 0.3 e at most, in perchlorates, where our DFT code's match a calculation with all the electrons."}, "notes": ["A Bader charge is not an oxidation state: in a salt it's usually smaller, and in an alloy it also counts how the atoms share the space.", "Our own script averages the atoms' charges, and gives any maximum of the density on a bond between two like atoms of a non-metal or metalloid to those atoms.", "Electrons between the atoms, as in an electride, count as an atom's unless the density has a maximum there.", "The values leave out spin–orbit coupling.", "The remaining notes are on the crystal's structure and ground state.", "r²SCAN puts the magnetic metals Cr, Fe and Co too low in energy beside many of their compounds, so one that has been made can seem unstable, most of all where that element is among its competing phases.", "r²SCAN can give a metal moments that are too large, or that the real one lacks, and can choose the wrong order."], "values": {"mean_charges_e": {"Hf": 1.0, "Nb": -0.62, "Co": -1.39}, "mean_basin_volumes_Å3": {"Hf": 15.9, "Nb": 22.2, "Co": 18.1}}, "structure": {"cell": {"a": 3.151, "c": 7.251}, "sites": [["Hf", "2g", 0, 0, 0.2793], ["Nb", "1c", 0.5, 0.5, 0], ["Co", "1d", 0.5, 0.5, 0.5]], "relaxed_in": "r²SCAN", "starting_structure": "a calculated one from the Alexandria database"}, "ground_state": {"method": "r²SCAN", "program": "our DFT code", "energy_above_hull_meV_per_atom": 72, "magnetic_order": "ferromagnetic"}, "run_times": {"this_property": ["Our DFT code, r²SCAN single point with Bader charges (4 atoms, 3,600 k-points, spin-polarised): 1.8 min on 4 vCPUs (AMD EPYC)."]}}